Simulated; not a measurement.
{"property": "capture of carriers at a defect's level", "host": "β-Si₃N₄", "formula": "Si3N4", "space_group": "P6_3/m", "defect": "a vacancy of Si", "symbol": "v_Si", "level": "(-2/-3)", "series": ["Capture at the levels of v_Si in β-Si₃N₄", "Capture at the (-2/-3) level of v_Si in β-Si₃N₄, alone and with a neighbouring defect", "Capture at the (-2/-3) level of defects on a site of Si in β-Si₃N₄", "Capture at the (-2/-3) level of a vacancy on a cation's site, in several hosts"], "method": "Every value is calculated by DFT, and not measured, in our plane-wave PAW DFT code. Each is under its method's name: the screened hybrid HSE06; DD-r²SCAN, which is r²SCAN with a share of 1/ε∞ = 0.248 of unscreened exact exchange; the middle-range hybrid HISS; or plain r²SCAN, whose gap is too narrow. The cell has 168 sites, on r²SCAN's lattice, with one mean-value k-point and smooth cutoffs centred on 480 eV (HSE06 and HISS) and 510 eV (DD-r²SCAN and r²SCAN). Each charge's start came from a search of many sites, shapes and spins in r²SCAN and HSE06, on an earlier build. HSE06 relaxed those starts. To find two states that a downhill path joins, one charge's structure is then given the other charge and relaxed. Each method relaxed both states at those spins, and followed each along the line through the minima, with closed shells kept unpolarised. Lower electronic states were searched for at both minima's structures, and not at the other points. The points take a looser SCF tolerance than the default, which moved a test's energy by under 0.2 meV. Where the carrier leaves its orbital on the defect, the difference of the two curves is extended as a straight line. Levels have Kumagai and Oba's correction (Phys. Rev. B 89, 195205), and count from that method's own band edges. The ions beyond the cell are added, as a second vibration that a point charge displaces, to the relaxation energies, Huang–Rhys factors, light, barriers and cross-sections. Cross-sections follow Alkauskas, Yan and Van de Walle (Phys. Rev. B 90, 075202), on each method's anharmonic curves. All take HSE06's electron–phonon coupling with the bands within 26 meV of the edge, uncorrected for the cell's charge, and a point charge's Sommerfeld factor at HSE06's harmonic mean mass. That analysis is by our own code. There is no spin–orbit coupling, dispersion term, vibrational entropy or narrowing of the gap by vibrations.", "lab_check": {"result": "This kind missed most of the marks that were set before it was compared with measurements. Only its levels passed. The figures are HSE06's, mostly for Si, Ge and GaN, and no gate oxide or silicon nitride was checked.", "levels": "Passed in HSE06 and DD-r²SCAN, and missed in the other two. 55 of 57 were found, and missed by 0.13 eV on average (10% of the gap), and by up to 0.67. DD-r²SCAN's missed by 0.13, HISS's by 0.18 and r²SCAN's by 0.28. Differences within a host missed by 0.14 eV, which is 90% of their mean size, though those over 0.2 eV had the right sign in 93% of pairs. The only three in oxides (Ga₂O₃ and ZnO) were all about 0.4 eV too shallow (34 to 71% of their depth). HSE06's gaps of GaN and AlN are 8% too narrow, and the other hybrids' 5 to 16% too wide. Oxides' gaps may be further off.", "relaxation_energies": "Missed. 20 were too large by 0.17 eV on average (53% of the measured mean), as an offset and not a factor, and the other hybrids' were larger still. In GaN about 0.07 eV of that comes from how the measured ones are defined. Changes within a host were good to 28%, and those over 0.1 eV had the right sign in 96% of pairs. Ten phonon energies were 37% too low, largely as they leave out the ions beyond the cell.", "light": "Missed. All 16 energies were too low, by 0.45 eV on average (17%; DD-r²SCAN's missed by 12% and HISS's by 11%) and by up to 1.3 in ZnO, though changes over 0.2 eV within a host all had the right sign. Ten widths in GaN were within 11% on average, but their order was unreliable.", "cross_sections": "Missed badly. 30 of 44 got a value. The 16 that release under three times their relaxation energy were off by a median factor of 10, and by up to 10⁵. The other 14 were off by a median factor of about 6,000, and by up to 10¹⁰ or more, nearly all too low, as were all 7 at attractive centres.", "barriers": "Missed. The cross-sections' own had a value for only 11, which missed by 0.02 eV on average, or as much as their size. Of the 16 classical barriers on the curves, 8 were under 0.1 eV, and the rest were 0.12 to 2.3 eV. So a high barrier or a small cross-section here doesn't show that the real capture is slow."}, "known_error": "A random sample, of 69 levels of 25 defects, was repeated in HSE06 in a cell about twice as large, at one k-point. In gaps over 2 eV the levels moved by 0.3% of the gap on average, the relaxation energies by 1.5% of their mean and the barriers by 5% of theirs. In narrower gaps those were 1.3%, 7% and 27%, the last mostly in a few cases. Cross-sections typically moved under twofold, but at worst by over 10⁵ (in Ge). By the later, fuller set of those repeats, about one in nine distances between the minima, and one in seven Huang–Rhys factors, moved by 10% or more. Searching 26 crossings in all coordinates changed their barriers by about 20% of their mean, and lowered 5 by over 0.1 eV. In a small cell, VASP's HSE06 repeated 172 sums of the two relaxation energies to 0.3% of their mean in the wider gaps, and to 0.5% in the narrower. In one more it ended in another electronic state, and was 55% higher. A barrier that rests on an extended curve is rough. Searching 61 defects again, with three times the random moves, found a lower state at 7 of their 183 stable charges (4%).", "definitions": "Q is the mass-weighted distance along the straight line from the higher charge's minimum (x = 0) to the lower's (x = 1). A charge's relaxation energy is its energy at the other's structure above its own minimum. Its phonon energy is from the cell's curvature along Q about that minimum, and its Huang–Rhys factor counts the phonons in its relaxation. A barrier on the curves is the least classical energy at which the two states meet, with the carrier at its band's edge. Tunnelling or a crossing off the line can make a real activation energy far lower, and a repulsive centre's field adds to it. Marcus's is (released − λ)²/4λ, for the mean relaxation energy λ, where the two are within twofold. A capture is inverted if it releases more than the final charge's relaxation energy. Light's energies are vertical ones, between the level and that band's edge. They're given where they lie in the gap and both charges keep the carrier on the defect, and don't show that it glows. A width is at half height, for a Gaussian. It takes one vibration along the line for all those in the cell, and so is narrower than they would give wherever soft and stiff ones both take part. A cross-section is for direct capture by many phonons alone, into one final structure, and is the coefficient over √(3kT/m), with the density-of-states mass. It leaves out capture through excited or hydrogen-like states, other vibrations, Auger capture and light, so a real one can be far larger. The carrier is taken to be in its band, though many oxides trap holes by themselves. A host's atom between the sites, with an empty site beside it, has sometimes just swung aside by about 1 Å, with its bonds whole. A small v is a vacancy.", "notes_with_values_in_HSE06_unless_they_name_another_method": ["Some of these results are doubtful; see the notes after them."], "band_gap_eV": {"HSE06": 5.77, "DD-r²SCAN": 6.95, "HISS": 6.62, "r²SCAN": 4.99}, "level_above_valence_band_eV": {"HSE06": 3.04, "DD-r²SCAN": 3.24, "HISS": 3.4, "r²SCAN": 2.1}, "distance_between_the_minima_u½Å": {"HSE06": 4.0, "DD-r²SCAN": 4.1, "HISS": 4.16, "r²SCAN": 4.04}, "longest_move_of_an_atom_Å": {"HSE06": 0.89, "DD-r²SCAN": 0.9, "HISS": 0.92, "r²SCAN": 0.89}, "part_of_each_relaxation_energy_from_ions_beyond_the_cell_eV": 0.21, "states": [{"charge": -2, "net_spin_μB": 0, "structure_in_HSE06": "One N lies between the sites, with 1 N at 1.50 Å and 2 Si at 1.72 to 1.77 Å. A 4-fold site of Si is empty, 2.74 Å from the N. A 3-fold site of N is empty, 1.04 Å from the N. The two empty sites are 1.73 Å apart. Of the host's other atoms, these have drawn together: Si–N from 3.11 to 1.78 Å. Of the host's other atoms, these have drawn apart: Si–N from 1.73 to 2.60 Å.", "relaxation_energy_eV": {"HSE06": 2.31, "DD-r²SCAN": 2.37, "HISS": 2.78, "r²SCAN": 1.46}, "phonon_energy_meV": {"HSE06": 94, "DD-r²SCAN": 92, "HISS": 98, "r²SCAN": 86}, "Huang_Rhys_factor": {"HSE06": 24.0, "DD-r²SCAN": 25.0, "HISS": 28.0, "r²SCAN": 16.0}}, {"charge": -3, "net_spin_μB": 1, "structure_in_HSE06": "One Si lies between the sites, with 4 N at 1.65 to 1.78 Å. A 4-fold site of Si is empty, 1.05 Å from the Si. A 4-fold site of Si is empty, 2.21 Å from the Si. The two empty sites are 3.00 Å apart.", "relaxation_energy_eV": {"HSE06": 3.06, "DD-r²SCAN": 3.44, "HISS": 3.49, "r²SCAN": 3.13}, "phonon_energy_meV": {"HSE06": 33, "DD-r²SCAN": 36, "HISS": 37, "r²SCAN": 33}, "Huang_Rhys_factor": {"HSE06": 87.0, "DD-r²SCAN": 91.0, "HISS": 91.0, "r²SCAN": 90.0}}], "electron_capture": {"reaction": "v_Si(-2) + e⁻ → v_Si(-3)", "centre": "repulsive", "energy_released_eV": {"HSE06": 2.73, "DD-r²SCAN": 3.71, "HISS": 3.23, "r²SCAN": 2.88}, "barrier_on_the_curves_eV": {"HSE06": 0.03, "DD-r²SCAN": 0.03, "HISS": 0.02, "r²SCAN": 0.01}, "Marcus's_barrier_eV": {"HSE06": 0.0, "DD-r²SCAN": 0.06, "HISS": 0.0}, "emitted_light_eV": {"DD-r²SCAN": 0.28}, "absorbed_light_that_frees_the_carrier_eV": {"HSE06": 5.04, "DD-r²SCAN": 6.09, "HISS": 6.01, "r²SCAN": 4.35}, "doubts_on_the_cross_section": "In HSE06 the curves cross close to the minimum at which the coupling was taken, where a coupling that is linear in the move vanishes, so the cross-section may be off tenfold or more, mostly by being too small. A point charge overstates the repulsion of so heavy or weakly screened a carrier.", "direct_multiphonon_cross_section_at_300_K_cm²": {"HSE06": 1.7e-20}, "in_HSE06": {"coupling_eV_per_u½Å": 0.23, "coupling_taken_at": "v_Si(-2)", "Sommerfeld_factor_at_300_K": 1.1e-05, "coefficient_at_300_K_cm³_per_s": 2.4e-13, "cross_section_cm²": {"150 K": 5.2e-22, "450 K": 9e-20}, "its_activation_energy_near_300_K_eV": 0.11}}, "hole_capture": {"reaction": "v_Si(-3) + h⁺ → v_Si(-2)", "centre": "attractive", "energy_released_eV": {"HSE06": 3.04, "DD-r²SCAN": 3.24, "HISS": 3.4, "r²SCAN": 2.1}, "barrier_on_the_curves_eV": {"HSE06": "not found, as the level stops moving", "DD-r²SCAN": "not found, as the level stops moving", "HISS": "not found, as the level stops moving", "r²SCAN": "not found, as the level stops moving"}, "Marcus's_barrier_eV": {"HSE06": 0.01, "DD-r²SCAN": 0.01, "HISS": 0.01}, "emitted_light_eV": {"HSE06": 0.73, "DD-r²SCAN": 0.86, "HISS": 0.61, "r²SCAN": 0.64}, "absorbed_light_that_frees_the_carrier_eV": {"DD-r²SCAN": 6.67}, "no_cross_section": "The curves give none."}, "agreement_between_methods": {"the_level_lies": {"in the gap's upper half": "HSE06 and HISS", "in the gap's lower half": "DD-r²SCAN and r²SCAN"}, "the_electron's_capture_is": {"not inverted": "HSE06, HISS and r²SCAN", "inverted": "DD-r²SCAN"}, "the_hole's_capture_is": {"inverted": "HSE06, DD-r²SCAN, HISS and r²SCAN"}, "range_of_λ_among_the_hybrids_as_percent_of_its_mean": 15}, "atoms_in_HSE06": {"orbital_that_takes_the_carrier": "By Löwdin's projections at x = 0.5 and one k-point, which can make like atoms differ, it has 46% on N1 (mostly p) and 33% on N2 (mostly p), and 2% on the half of the atoms that is furthest from the defect.", "bonds_and_near_distances_that_change_most_Å_from_-2_to_-3": ["N1–N2 1.497 → 2.640", "N1–N4 3.814 → 3.041", "N1–N5 3.818 → 3.045", "N1–N3 3.225 → 2.835", "N2–Si4 1.776 → 1.659", "Si3–N2 1.775 → 1.658", "Si2–N1 1.771 → 1.664", "Si1–N1 1.724 → 1.647", "Si5–N7 1.757 → 1.721"], "columns": "atom | place at x = 0, in Å from the defect's middle | move to x = 1, in Å | moments at x = 0 and 1, in μB | Bader charges likewise", "nearest_atoms": ["N1 | 0.87 -0.91 0.00 | -0.46 0.76 0.00 | 0.00 0.64 | -1.55 -1.76", "N2 | 1.67 -2.17 0.00 | -0.01 -0.30 0.00 | 0.00 0.13 | -1.61 -2.22", "Si1 | -0.80 -1.34 0.00 | -0.04 0.12 0.00 | 0.00 0.04 | 3.16 3.19", "Si2 | 1.94 0.51 0.00 | -0.05 0.11 0.00 | 0.00 0.04 | 3.17 3.20", "N3 | -2.31 -0.41 0.00 | -0.10 0.03 0.00 | 0.00 0.01 | -2.35 -2.37", "N4 | -1.06 1.98 -1.56 | 0.00 0.01 -0.02 | 0.00 0.02 | -2.31 -2.30", "N5 | -1.06 1.99 1.57 | 0.00 0.01 0.01 | 0.00 0.02 | -2.31 -2.30", "N6 | 1.64 2.23 0.00 | 0.08 0.11 0.00 | 0.00 0.01 | -2.37 -2.39", "Si3 | 2.44 -2.83 1.45 | -0.01 -0.08 -0.06 | 0.00 0.01 | 3.17 3.18", "Si4 | 2.45 -2.83 -1.46 | -0.01 -0.08 0.06 | 0.00 0.01 | 3.17 3.18", "N7 | 2.61 -4.59 -1.43 | 0.07 -0.07 -0.03 | 0.00 0.01 | -2.39 -2.40", "Si5 | 2.67 -5.58 -2.88 | 0.02 -0.03 -0.01 | 0.00 0.00 | 3.18 3.19"]}, "curves_in_HSE06": {"columns": "x | Q in u½Å | the cell's energy in eV above its own minimum, of v_Si(-2) | of v_Si(-3). Brackets mark a point that the curve leaves out, as one charge's electrons are changing their state there or before it, and a dash one that wasn't obtained.", "points": ["-0.31 | -1.22 | 2.669 | –", "-0.24 | -0.97 | 1.454 | (4.773)", "-0.17 | -0.70 | 0.634 | 3.959", "-0.12 | -0.48 | 0.267 | 3.531", "0.00 | 0.00 | 0.000 | 2.857", "0.12 | 0.50 | 0.172 | 2.184", "0.25 | 1.00 | 0.543 | 1.502", "0.38 | 1.50 | 0.969 | 0.943", "0.50 | 2.00 | 1.374 | 0.547", "0.62 | 2.50 | 1.701 | 0.285", "0.75 | 3.00 | 1.914 | 0.122", "0.88 | 3.50 | 2.038 | 0.030", "1.00 | 4.00 | 2.107 | 0.000", "1.27 | 5.08 | 2.254 | 0.169", "1.49 | 5.98 | 2.532 | 0.648", "1.70 | 6.79 | (2.984) | 1.380", "2.00 | 8.00 | – | 2.786"]}, "host_crystal": {"primitive_cell_Å": ["0.0000 0.0000 -2.9061", "3.8027 -6.5865 0.0000", "-7.6055 0.0000 0.0000"], "supercell_matrix": [[0, 2, 1], [0, 1, -1], [-4, -1, 0]], "nearest_image_Å": 13.2, "means_over_directions_in_r²SCAN": {"optical_permittivity": 4.02, "static_permittivity": 7.75, "mean_longitudinal_optical_phonon_meV": 130}, "masses_of_one_band_and_valley_in_HSE06": {"electron": {"density_of_states": 0.71, "harmonic_mean": 0.47}, "hole": {"density_of_states": 1.0, "harmonic_mean": 0.96}}}, "notes_on_the_results": {"notes_with_values_in_HSE06_unless_they_name_another_method": ["At the other charge's structure v_Si(-2) has a lower electronic state than the one whose values are given: by 0.66 eV in HSE06 (net spin 2 μB), 0.95 eV in DD-r²SCAN (net spin 2 μB), 1.01 eV in HISS (net spin 2 μB) and 0.47 eV in r²SCAN (net spin 2 μB).", "In HSE06, DD-r²SCAN, HISS and r²SCAN the level stops moving along the line before it reaches the valence band. An excited state, which an extended curve may follow, or other motions could still take it there, so this doesn't show that holes are captured slowly.", "In HSE06, DD-r²SCAN, HISS and r²SCAN an atom moves by over 0.6 Å, so one straight vibration describes the change only roughly.", "In DD-r²SCAN the carrier moves to other atoms on the way to the conduction band, and the curves follow it. Its first orbital might give a lower barrier."]}, "run_times": ["HSE06 relaxation and search for lower electronic states in our DFT code, 3 runs (167 atoms): 16 to 24 s each on one H100.", "HSE06 in our DFT code: both charges' relaxations, the points of both curves, and the searches for lower electronic states (167 atoms): 171 s on one H100.", "HSE06 relaxation of the perfect supercell, and band edges in the primitive cell, in our DFT code (168 atoms): 27 s on one H200.", "HSE06 electron–phonon couplings with the band edges in our DFT code (167 atoms): 46 s on one H100.", "DD-r²SCAN in our DFT code: both charges' relaxations, the points of both curves, and the searches for lower electronic states (167 atoms): 235 s on one H100.", "DD-r²SCAN relaxation of the perfect supercell, and band edges in the primitive cell, in our DFT code (168 atoms): 17 s on one H200.", "HISS in our DFT code: both charges' relaxations, the points of both curves, and the searches for lower electronic states (167 atoms): 259 s on one H100.", "HISS relaxation of the perfect supercell, and band edges in the primitive cell, in our DFT code (168 atoms): 37 s on one H200.", "r²SCAN in our DFT code: both charges' relaxations, the points of both curves, and the searches for lower electronic states (167 atoms): 1,188 s on 32 vCPUs (Intel Xeon).", "r²SCAN relaxation of the perfect supercell, and band edges in the primitive cell, in our DFT code (168 atoms): 12 s on 32 vCPUs (AMD EPYC)."]}